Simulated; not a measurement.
{"formula": "ScIrZn2", "space_group": "Pmmn", "property": "electric field gradients and quadrupole couplings", "method": {"name": "r²SCAN", "program": "dft", "known_error": "These runs use's own PAW data, which differ from the ground state's."}, "notes": ["The gradients are for atoms at rest. Vzz is the tensor's principal value of largest size. A coupling is the size of eQVzz/h, for the isotope's tabulated quadrupole moment Q (Stone, IAEA, INDC(NDS)-0833, 2021).", "Spin–orbit coupling is left out, which can move the gradients at and beside Ir. In our tests it moved some heavy elements' by next to nothing, and Bi's in Bi₂Se₃ by over half."], "caution": "Some of these results are doubtful; see the notes after them.", "structure": {"origin_choice": 2, "cell": {"a": 4.548, "b": 5.547, "c": 4.834}, "sites": [["Sc", "2a", 0.25, 0.25, 0.1415], ["Ir", "2b", 0.25, 0.75, 0.1842], ["Zn", "4e", 0.25, 0.5066, 0.6601]], "relaxed_in": "r²SCAN", "starting_structure": "a calculated one from the Alexandria database"}, "values": {"sites": {"Sc": {"Vzz_1e21_V_per_m2": 3.27, "asymmetry": 0.34, "isotope": "45Sc", "quadrupole_coupling_size_MHz": 17.4, "highest_NQR_line_MHz": 3.68}, "Ir": {"Vzz_1e21_V_per_m2": 13.5, "asymmetry": 0.21, "Vzz_axis": "along b (towards a neighbouring Sc)", "isotope": "191Ir", "quadrupole_coupling_size_MHz": 266, "highest_NQR_line_MHz": 134}, "Zn": {"Vzz_1e21_V_per_m2": -3.01, "asymmetry": 0.69, "isotope": "67Zn", "quadrupole_coupling_size_MHz": 8.87, "highest_NQR_line_MHz": 2.47}}}, "ground_state": {"method": "r²SCAN", "program": "dft", "energy_above_hull_meV_per_atom": 77, "magnetic_order": "none"}, "notes_on_the_results": {"notes": ["By Löwdin's projections in the DFT code, Ir's d orbitals hold 8.37 electrons, and dxy + dx²−y² − (dxz + dyz)/2 − dz² is +0.01, with z along the axis of Vzz. These counts move charge from anions to cations, so they compare only between sites with like neighbours, and to about 0.03 electron. A positive imbalance makes Vzz more positive, but uneven p orbitals, which aren't counted, often outweigh it.", "The gradient at Ir is less sure than the known error says.", "At Sc and Zn, a coarser mesh of k-points may change the gradient by up to a quarter, or by 0.04 × 10²¹ V/m² where it is small."]}, "run_times": {"this_property": ["r²SCAN single point with electric field gradients (8 atoms, 3,120 k-points): 1.9 min on 4 vCPUs (Intel Xeon).", "r²SCAN single point with electric field gradients on a coarser k-mesh as a check (8 atoms, 1,440 k-points): 58 s on 4 vCPUs (Intel Xeon).", "r²SCAN single point (8 atoms, 756 k-points): 29 s on 4 vCPUs (AMD EPYC).", "Together these used 13 vCPU-minutes."]}}